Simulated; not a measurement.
{"formula": "PtGe", "space_group": "C2/m", "property": "relaxed structure and formation energy", "method": {"name": "r²SCAN", "program": "our DFT code", "known_error": "On alloys and other crystals with few anions or none in our tests, it missed measured formation enthalpies by 0.05 eV per atom and volumes by 1.5% on average. Its competing phases and elements may have used any of our builds. Put on one zero, their energies agreed within 0.13 meV per atom in nine of ten, but about one magnetic run in fifty ended in another state."}, "notes": ["A learned potential took the relaxation's first steps, and DFT finished it. No distortion of lower symmetry was looked for, except any that an order of spins or orbitals brings, so the crystal may be unstable against one.", "The values with spin–orbit coupling rest on a further run, with no atom moved. All the others leave it out. In our tests on six compounds, our DFT code and VASP differed by 0.01 eV per atom on average in the coupling's effect on the formation energy.", "The hull is built from a list of measured and predicted phases of these elements, in the same method. Most of those were relaxed by a learned potential and then loosely by DFT, which in a few left the potential's cell as it was.", "In our tests the cohesive energies of 22 transition metals missed by 0.4 eV per atom on average, and a compound carries its elements' errors in proportion.", "The states at the Fermi level are averaged over about 0.1 eV.", "A label such as Pt1 counts that element's sites, in the structure's order.", "The formation energy is relative to fcc Pt and diamond Ge."], "structure": {"cell": {"a": 13.502, "b": 3.736, "c": 5.675, "beta": 108.46}, "sites": [["Pt", "2a", 0, 0, 0], ["Pt", "2c", 0, 0, 0.5], ["Pt", "4i", 0.2486, 0, 0.3077], ["Ge", "4i", 0.1695, 0, 0.8505], ["Ge", "4i", 0.4093, 0, 0.6865]], "relaxed_in": "r²SCAN", "before_relaxation": {"source": "a calculated one from the Alexandria database", "space_group": "C2/m", "cell": {"a": 13.524, "b": 3.816, "c": 5.692, "beta": 108.14}, "sites": [["Pt", "2a", 0, 0, 0], ["Pt", "2c", 0, 0, 0.5], ["Pt", "4i", 0.2475, 0, 0.3093], ["Ge", "4i", 0.1709, 0, 0.8488], ["Ge", "4i", 0.4105, 0, 0.6875]]}}, "values": {"formation_energy_eV_per_atom": -0.371, "energy_above_hull_meV_per_atom": 100, "cohesive_energy_eV_per_atom": 5.15, "band_gap_eV": 0.0, "states_at_fermi_level_per_eV_per_atom": 0.31, "unenhanced_sommerfeld_coefficient_mJ_per_K2_per_mol_of_atoms": 0.74, "density_g_per_cm3": 13.1, "volume_Å3_per_atom": 16.97, "magnetic_order": "none", "formation_energy_with_spin_orbit_eV_per_atom": -0.339, "band_gap_with_spin_orbit_eV": 0.0, "states_at_fermi_level_with_spin_orbit_per_eV_per_atom": 0.32, "dimensions_of_bonding": 3, "is_polar": false, "nearest_neighbours_Å": {"Pt–Ge": 2.47}, "neighbours": {"Pt1": "6 Ge (4 at 2.60 and 2 at 2.68 Å) and 2 Pt at 2.84 Å", "Pt2": "6 Ge (2 at 2.51 and 4 at 2.63 Å) and 2 Pt at 2.84 Å", "Pt3": "6 Ge (4 at 2.47 to 2.53 and 2 at 2.84 Å) and 2 Pt at 2.86 Å", "Ge1": "5 Pt at 2.47 to 2.68 Å and 2 Ge at 2.96 Å", "Ge2": "7 Pt at 2.53 to 2.84 Å"}, "lowest_mixture_of_other_formulas": [{"formula": "Pt6Ge5", "space_group": "P2_1/m", "share_of_atoms": 0.688, "formation_energy_eV_per_atom": -0.453, "structure_is_by_analogy": true}, {"formula": "Pt2Ge3", "space_group": "Pnma", "share_of_atoms": 0.312, "formation_energy_eV_per_atom": -0.408, "structure_is_from": "the Materials Project"}], "energy_above_that_mixture_meV_per_atom": 68}, "measured": ["Measured on PtGe (Pnma): Sommerfeld coefficient 0.695 mJ/(K² mol of atoms) (below 6 K, from the heat capacity, on a polycrystal).", "Measured on PtGe (Pnma): band gap 0 eV (a metal, no gap).", "Measured on GePt (B31, Pnma): band gap 0 eV (a metal, no gap).", "Measured on PtGe (Pnma): formation enthalpy -90.79 kJ/mol (direct synthesis calorimetry).", "Measured on PtGe (Pnma): formation enthalpy -91 kJ/mol, or -0.47 eV per atom (by direct synthesis calorimetry).", "Measured on GePt (Pnma): volume 16.14 Å³/atom (diffraction).", "Measured on GePt (Pnma): volume 16.08 Å³/atom (diffraction)."], "notes_on_the_results": {"notes": ["The crystal lies 100 meV per atom above another structure of this formula, a measured one (COD 2107071) in space group Pnma. That structure has a formation energy of −0.471 eV per atom and 16.4 Å³ per atom, and is listed with 8 atoms in its primitive cell. On its own mesh of k-points, that structure's gap is zero in r²SCAN.", "No lower state came from starting with parallel or opposed spins."]}, "run_times": {"relaxation_and_ground_state": ["The learned potential PET-MAD, first guess at the structure, which DFT may not use (8 atoms): 11 s on 4 vCPUs (AMD EPYC).", "Our DFT code, r²SCAN single point, 7 runs (8 atoms): from 5 s (240 k-points, light settings) to 17 s (240 k-points, spin-polarised, light settings) on 4 vCPUs (AMD EPYC), summing to 87 s.", "Our DFT code, r²SCAN single point, 5 runs: from 10 s (16 atoms, 120 k-points, spin-polarised, light settings) to 29 s (16 atoms, 144 k-points, spin-polarised, light settings) on 16 vCPUs (AMD EPYC), summing to 81 s.", "Our DFT code, r²SCAN relaxation, 2 runs (8 atoms): 13 s (315 k-points, 7 steps) and 23 s (768 k-points, 6 steps) on 16 vCPUs.", "Our DFT code, r²SCAN single point with band energies (8 atoms, 405 k-points, bands at 432 k-points): 12 s on 16 vCPUs (AMD EPYC).", "Our DFT code, r²SCAN single point with density of states (8 atoms, 135 k-points, 1,080-point k-mesh for the density of states): 12 s on 16 vCPUs (AMD EPYC).", "Our DFT code, r²SCAN+SOC single point with density of states (8 atoms, 135 k-points, 1,080-point k-mesh for the density of states): 32 s on 16 vCPUs (AMD EPYC).", "Together these used 53 vCPU-minutes."]}}